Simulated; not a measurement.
{"formula": "CuBC4N4", "space_group": "P-43m", "property": "piezoelectric response", "method": {"name": "r²SCAN, from the Berry phases and stresses of strained cells, the Born charges and the vibrations at Γ, at 0 K", "program": "dft", "known_error": "In our tests of r²SCAN on three crystals like wurtzite, d₃₃ was 2 to 20% from the measured one, and a soft crystal's coefficients, or those whose electrons' and atoms' parts largely cancel, can be much further off."}, "notes": ["The coefficients are the independent ones of one domain, in Voigt's notation, with x along a and y in the plane of a and b. e is for a held strain, and d for a free crystal.", "The remaining notes are on the crystal's structure and ground state.", "The gap in r²SCAN is typically 20 to 30% too narrow, by our tests."], "values": {"largest_longitudinal_e_C_per_m2": 0.12, "largest_longitudinal_d_pC_per_N": 5.8, "largest_shear_d_pC_per_N": 10.1, "size_of_hydrostatic_d_pC_per_N": 0.0, "largest_longitudinal_g_mV_m_per_N": 193, "largest_thickness_coupling_k2_percent": 0.6, "largest_shear_thickness_coupling_k2_percent": 3.5, "largest_clamped_film_e31f_C_per_m2": 0.15, "largest_harvesting_figure_GPa": 0.8, "e_C_per_m2": {"e14": -0.11}, "d_pC_per_N": {"d14": -10.1}, "elastic_constants_GPa": {"C11": 74.2, "C12": 65.4, "C44": 10.4}}, "structure": {"cell": {"a": 5.385}, "sites": [["Cu", "1a", 0, 0, 0], ["B", "1b", 0.5, 0.5, 0.5], ["C", "4e", 0.3303, 0.3303, 0.3303], ["N", "4e", 0.2067, 0.2067, 0.2067]], "relaxed_in": "r²SCAN", "starting_structure": "a measured one from the Crystallography Open Database"}, "ground_state": {"method": "r²SCAN", "program": "dft", "energy_above_hull_meV_per_atom": 492, "magnetic_order": "none"}, "notes_on_the_results": {"notes": ["The longitudinal e is largest in size along [111], at −0.12 C/m². Of that, +0.01 comes from the electrons with the atoms held, and −0.13 from the atoms' shifts, to which the vibration at 309 cm⁻¹ (58% N, 23% C and 13% B, by kinetic energy) gives −0.17.", "A plate's most nearly longitudinal thickness vibration has a coupling k² of up to 0.6%, with the plate's normal along [111]. Along it, the static permittivity with the cell held is 3.3, and the stiffness against stretching is 82 GPa. A shear thickness vibration's k² is up to 3.5%, with the normal along [110]. Its motion is along (x, y, z) = (0.00, 0.00, 1.00), with an e of 0.11 C/m² in size and a stiffness at zero field of 10.4 GPa. The static permittivity along that normal is 3.3.", "In a film that its substrate holds in the plane, the transverse coefficient e₃₁,f, which is the charge on its faces for a stretch in the plane, is up to 0.15 C/m² in size, with the film's normal along [111]. With that normal, e₃₁,f is +0.15 C/m² for any stretch in the plane. Of the +0.15, −0.01 comes from the electrons with the atoms held, and +0.16 from the atoms' shifts, to which the vibration at 309 cm⁻¹ (58% N, 23% C and 13% B, by kinetic energy) gives +0.21. The harvesting figure e₃₁,f²/ε is up to 0.8 GPa, with the normal along [111], where the film's relative permittivity is 3.3.", "In size, the largest longitudinal d is 5.8 pC/N, along [111]. The largest voltage coefficient g of a plate with electrodes on its faces, which is d over the free crystal's permittivity, both along its normal, is 193 mV m/N, along [111]. The largest shear coefficient of any cut is 10.1 pC/N in size, with the field along [001], and the shear in the plane normal to the field. The crystal isn't polar, so an equal pressure on all sides gives no polarisation."]}, "run_times": {"this_property": ["r²SCAN DFPT Γ-point phonons, permittivity and Born charges with their ground state (10 atoms, 54 k-points, further k-points of its own for the field's response): 51 s on 4 vCPUs (AMD EPYC).", "r²SCAN single point with Berry-phase polarisation, 3 runs (10 atoms, 5×5×5 k-mesh): 16 to 26 s each on 4 vCPUs (AMD EPYC), summing to 67 s.", "Together these used 7.9 vCPU-minutes."]}}